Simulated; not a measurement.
{"formula": "Ba3LaTa3O12", "space_group": "R3m", "property": "dielectric response", "method": {"name": "r²SCAN perturbation theory, at 0 K", "program": "dft"}, "notes": ["The indices and the reflectance, at normal incidence, hold well below the gap and above the vibrations, and the polarisability is by Clausius and Mossotti's relation. A single permittivity is a mean over directions, and the single index and the reflectance follow from the mean electronic permittivity. The principal indices are listed lowest first, and the birefringence is their spread.", "Tensors have x along a and y in the plane of a and b, and a Born tensor is that of the atom at its site's listed position, with a row for each direction of the field. An element's sites are numbered in the structure's order.", "The listed frequencies are harmonic, at Γ and transverse, with each degenerate set given once, and a negative one is imaginary. Stability away from Γ wasn't calculated.", "The values leave out spin–orbit coupling.", "The remaining notes are on the crystal's structure and ground state.", "In a wide-gap oxide of Ti, V, Nb, Ta, Mo or W, the gap in r²SCAN is typically 0 to 15% below the measured edge of absorption, by our tests."], "caution": "Some of these results are doubtful; see the notes after them.", "structure": {"cell": {"a": 5.751, "c": 27.678}, "sites": [["Ba", "3a", 0, 0, 0], ["Ba", "3a", 0, 0, 0.1546], ["Ba", "3a", 0, 0, 0.5776], ["La", "3a", 0, 0, 0.722], ["Ta", "3a", 0, 0, 0.2901], ["Ta", "3a", 0, 0, 0.4434], ["Ta", "3a", 0, 0, 0.8664], ["O", "9b", 0.1662, 0.8338, 0.3241], ["O", "9b", 0.1656, 0.8344, 0.9091], ["O", "9b", 0.1685, 0.8315, 0.078], ["O", "9b", 0.1689, 0.8311, 0.4934]], "relaxed_in": "r²SCAN", "starting_structure": "a calculated one from the Materials Project"}, "values": {"static_permittivity": null, "electronic_permittivity": 4.71, "ionic_permittivity": null, "refractive_index": 2.17, "principal_refractive_indices": [2.124, 2.192, 2.192], "birefringence": 0.068, "reflectance_below_the_gap": 0.136, "electronic_polarisability_Å3_per_formula_unit": 34.9, "static_permittivity_tensor": null, "electronic_permittivity_tensor": [[4.8, 0, 0], [0, 4.8, 0], [0, 0, 4.51]], "born_charges_e": [{"site": "Ba1", "mean": 2.94, "tensor": [[2.85, 0, 0], [0, 2.85, 0], [0, 0, 3.14]]}, {"site": "Ba2", "mean": 2.76, "tensor": [[2.89, 0, 0], [0, 2.89, 0], [0, 0, 2.51]]}, {"site": "Ba3", "mean": 2.72, "tensor": [[2.89, 0, 0], [0, 2.89, 0], [0, 0, 2.37]]}, {"site": "La", "mean": 4.85, "tensor": [[4.66, 0, 0], [0, 4.66, 0], [0, 0, 5.24]]}, {"site": "Ta1", "mean": 6.77, "tensor": [[7.14, 0, 0], [0, 7.14, 0], [0, 0, 6.01]]}, {"site": "Ta2", "mean": 6.05, "tensor": [[6.37, 0, 0], [0, 6.37, 0], [0, 0, 5.42]]}, {"site": "Ta3", "mean": 7.27, "tensor": [[7.51, 0, 0], [0, 7.51, 0], [0, 0, 6.78]]}, {"site": "O1", "mean": -2.75, "tensor": [[-3.33, 0.87, -1.12], [0.87, -2.33, 0.65], [-1.13, 0.65, -2.59]]}, {"site": "O2", "mean": -2.97, "tensor": [[-3.57, 0.93, -1.43], [0.93, -2.49, 0.82], [-1.27, 0.74, -2.86]]}, {"site": "O3", "mean": -2.49, "tensor": [[-2.96, 0.6, -0.62], [0.6, -2.26, 0.36], [-0.78, 0.45, -2.27]]}, {"site": "O4", "mean": -2.9, "tensor": [[-3.5, 0.93, -1.39], [0.93, -2.43, 0.8], [-1.24, 0.72, -2.77]]}], "infrared_active_frequencies_cm-1": [-70, 99, 104, 106, 119, 119, 126, 134, 144, 147, 174, 175, 193, 210, 244, 273, 277, 301, 305, 389, 420, 421, 429, 447, 514, 555, 557, 568, 671, 775, 826, 855], "permittivity_that_each_adds": null, "other_optical_frequencies_cm-1": [-165, 173, 231, 280], "highest_polar_longitudinal_frequency_cm-1": 856}, "measured": ["Measured on Ba3La(TaO4)3 (phase not stated): refractive index 2.161 (at 589 nm, middle principal value).", "Measured on Ba3La(TaO4)3 (phase not stated): refractive index 2.021 (at 589 nm, least principal value)."], "ground_state": {"method": "r²SCAN", "program": "dft", "energy_above_hull_meV_per_atom": 42, "magnetic_order": "none"}, "notes_on_the_results": {"notes": ["The static permittivity is too unsure to count as a result. A vibration at Γ is imaginary, at 165i cm⁻¹, so in r²SCAN the crystal would distort, unless zero-point motion or heat holds it. The ions' response holds only at a minimum. Moving the atoms along the vibration at 165i cm⁻¹ would lower the space group to R3. From the electrons and the real vibrations alone, the static permittivity would be 34.8 in the plane of a and b and 27.4 along c, with a mean of 32.4. That leaves out a polar vibration that came out imaginary or at zero, so a real crystal's value may be far higher for a field along that vibration's dipole.", "The lowest optical vibration's kinetic energy is 100% O, and the highest one's 99% O.", "By site, the lowest vibration's kinetic energy is 94% O3."], "on_the_method": {"known_error": "In our tests against measurements, in r²SCAN, electronic permittivities under 5, in transition metals' compounds, were typically 10% off (4 crystals)."}}, "run_times": {"this_property": ["r²SCAN DFPT Γ-point phonons, permittivity and Born charges with their ground state (19 atoms, 32 k-points, further k-points of its own for the field's response): 75 s on 4 vCPUs (AMD EPYC 9R45)."]}}